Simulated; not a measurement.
{"formula": "CdGa4Sb4Se", "space_group": "R3m", "property": "point defect", "of": {"defect": "Ga vacancy", "site": ["Ga", "3a", 0, 0, 0.3986]}, "method": {"name": "HSE06 supercell at one k-point, with the atoms held where r²SCAN+rVV10 left them after a search in PBEsol, and corrected for its size", "program": "VASP 6.6.1, with our DFT code for the band gap and the permittivities, and pydefect 0.10.1 for the correction", "known_error": "This sort of defect wasn't checked systematically, but donors' levels deeper than 0.1 eV were 0.3 eV from measured ones on average, and anion vacancies' 0.5 eV; it binds localised holes less deeply than our study in r²SCAN, by up to 2 eV in the widest gaps."}, "notes": ["The remaining notes are on the crystal's structure and ground state.", "The ground state's two gaps alone don't show whether spin–orbit coupling has inverted the bands.", "With spin–orbit coupling a gap in r²SCAN+rVV10 is usually too narrow, unless the bands are inverted, so it needn't be nearer the real one than the gap without."], "caution": "Some of these results are doubtful; see the notes after them.", "structure": {"cell": {"a": 4.312, "c": 53.007}, "sites": [["Cd", "3a", 0, 0, 0], ["Ga", "3a", 0, 0, 0.1981], ["Ga", "3a", 0, 0, 0.3986], ["Ga", "3a", 0, 0, 0.5979], ["Ga", "3a", 0, 0, 0.7982], ["Sb", "3a", 0, 0, 0.1481], ["Sb", "3a", 0, 0, 0.5479], ["Sb", "3a", 0, 0, 0.7481], ["Sb", "3a", 0, 0, 0.9478], ["Se", "3a", 0, 0, 0.3526]], "relaxed_in": "r²SCAN+rVV10", "starting_structure": "a calculated one, made by putting other elements into a structure from the Materials Project or the Crystallography Open Database and relaxing it with the learned potential PET-OMat"}, "values": {"host_band_gap_eV": 0.8, "stable_charges": [0, -1, -2, -3], "transition_levels": [{"charges": "0/-1", "above_valence_band_eV": null, "below_conduction_band_eV": null}, {"charges": "-1/-2", "above_valence_band_eV": null, "below_conduction_band_eV": null}, {"charges": "-2/-3", "above_valence_band_eV": 0.75, "below_conduction_band_eV": 0.04}]}, "ground_state": {"method": "r²SCAN+rVV10", "program": "our DFT code", "energy_above_hull_meV_per_atom": 7, "magnetic_order": "none"}, "notes_on_the_results": {"notes": ["Charges from +1 to −3 were calculated, in a supercell of 70 atoms whose images lie 11.4 Å apart. There, at one mean-value k-point, away from Γ, VASP relaxed 23 defect structures with PBEsol, and then, with r²SCAN+rVV10, the best at each charge that the defect held. A relaxation stops, often at its first step in the second functional, once it is predicted to gain under 4 meV more in the first or 8 meV in the second, and that gain is counted. One that runs out of steps may have up to 50 meV left. The size correction (after Kumagai and Oba) uses a static permittivity of 13.3, from our DFT code's perturbation theory with r²SCAN. That functional gives this crystal a direct gap of only 0.47 eV, so the permittivity is a rough one, from a coarse k-mesh that avoids the points of high symmetry. Of three sites it is on the one that is lowest at a charge of −3, by 0.15 and 0.79 eV in PBEsol. Its other charges were started only there, and on another site its levels may differ. Of the four sites that Ga has, only three were calculated.", "VASP then ran HSE06 on four of the defect's structures and on the perfect cell, with the atoms held. Those are the states that were stable in r²SCAN or might become so, and the hybrid hasn't tested any other charge. The valence-band top is the perfect cell's highest level, moved by r²SCAN's step from its k-point to the true top, and the gap of 0.8 eV is HSE06's by our DFT code. These values leave out spin–orbit coupling, which narrows the ground state's gap by 0.21 eV.", "A carrier that is widely spread in r²SCAN isn't shown to be localised in the hybrid. In so small a cell its exchange with itself and the size correction then make its level too deep, so that isn't settled. In our tests such acceptors came out 0.15 to 0.35 eV deeper than measured.", "As the Fermi level rises through the gap, the defect's charge goes from 0 to −1, then −2, then −3. (0/−1) is shallow: no deeper state of its hole was found, and a hydrogen-like model with a calculated band mass of 0.35 free-electron masses binds it by roughly 0.026 eV. (−1/−2) isn't settled, and came out 0.30 eV above the valence-band top and 0.50 eV below the conduction-band bottom. (−2/−3) lies 0.75 eV above the valence-band top and 0.04 eV below the conduction-band bottom. No positive state was found to be stable in the gap.", "Counting from the valence-band top, the study from r²SCAN+rVV10's energies, in the same gap, has (0/−1) not settled; (−1/−2) not settled; (−2/−3) at 0.77 eV. That study's energy at a charge of −2 isn't plain r²SCAN's, whose self-interaction tends to spread a carrier. The trapped hole's energy is taken from its orbital, as calculated in the same structure without that carrier. Not all of that study's levels are settled.", "At a charge of −3, its nearest Se (at first 2.44 Å away) moves about 0.15 Å inwards, and its 3 nearest Sb (at first 2.63 Å away) move about 0.35 Å inwards. At a charge of −2, with one unpaired electron and 43% of the atoms' spin on two Sb, its nearest Se (at first 2.44 Å away) moves about 0.2 Å inwards, and its 3 nearest Sb (at first 2.63 Å away) move about 0.35 Å inwards. At a charge of −1, its nearest Se (at first 2.44 Å away) moves about 0.25 Å inwards, and its 3 nearest Sb (at first 2.63 Å away) move about 0.35 Å inwards.", "With self-interaction taken out, the study in r²SCAN traps a hole 0.77 eV from the valence-band top, at a charge of −2. Methods can differ by half an eV or more on such a carrier, even on one structure.", "At a charge of −1 or above, the vacancy's holes can bond the anions around it in many ways. So further starting structures brought those anions together, or moved one towards the empty site. The most promising new structures, if any, were also relaxed in r²SCAN+rVV10, and count where it finds them clearly lower. A still lower one isn't ruled out. That near the conduction-band bottom, and at so high a charge, (−2/−3) may not lie in the gap at all, given the error of the correction for the cell's size.", "The remaining notes are on the crystal's structure and ground state.", "In r²SCAN+rVV10, a gap as narrow as this crystal's is often half the real one, or less."]}, "run_times": {"this_property": ["Our DFT code, r²SCAN single point, 2 runs (10 atoms): 5 s (49 k-points) and 10 s (169 k-points) on 4 vCPUs (AMD EPYC 9R45).", "Our DFT code, r²SCAN single point with band energies, 2 runs (10 atoms, 100 k-points): 11 s (bands at 20 k-points) and 19 s (bands at 55 k-points) on 4 vCPUs.", "Our DFT code, HSE06 single point with band energies (10 atoms, 64 k-points, bands at 3 k-points): 2.7 min on 16 vCPUs (AMD EPYC).", "Our DFT code, r²SCAN single point with band energies (10 atoms, 100 k-points, bands at 4 k-points): 11 s on 4 vCPUs (AMD EPYC).", "Our DFT code, r²SCAN DFPT permittivity and Born charges with their ground state (10 atoms, 25 k-points): 5.5 min on 4 vCPUs (AMD EPYC).", "Our DFT code, r²SCAN DFPT Γ-point phonons with their ground state (10 atoms, 25 k-points): 6.0 min on 16 vCPUs (AMD EPYC).", "pydefect, finite-size charge corrections, 34 runs: 2 to 5 s each on 4 vCPUs, summing to 94 s.", "Its runs, timed or not, include those on the perfect crystal, and the semilocal search for the defect's structures."]}}